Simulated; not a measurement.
{"property": "adsorption energy", "adsorbate": "SiH4", "adsorbate_name": "silane", "adsorbate_formula": "H4Si", "surface": "θ-TaN(0001), with a full layer of NH in the places of the next N", "series": ["Adsorption of the hydrides of Si, P, S and Cl on θ-TaN(0001), with a full layer of NH in the places of the next N, changing the element", "Adsorption of the chlorosilanes on θ-TaN(0001), with a full layer of NH in the places of the next N, changing the number of Cl", "Adsorption of the dimethylaminosilanes on θ-TaN(0001), with a full layer of NH in the places of the next N, changing the number of amino groups", "Adsorption of the compounds SiX4 on θ-TaN(0001), with a full layer of NH in the places of the next N, changing the ligands", "Adsorption of SiH4 on NHx-ended nitrides, changing the nitride"], "definition": "The energy of the slab with one adsorbate, less those of the relaxed clean slab and the free adsorbate, so that a negative one means binding. It has no zero-point, thermal or spin–orbit term.", "method": "Plane-wave PAW DFT, with a dipole correction and Gaussian smearing of 0.2 eV, extrapolated to none. r²SCAN+rVV10 relaxed the slabs at a cutoff of 570 eV with a shifted 2×2 mesh, and their energies are single points with a shifted 3×3 mesh. rev-vdW-DF2 and vdW-DF2 each relaxed the lowest structure and its references again, with no search of its own (so a looser form may be lower in it) and with the slab scaled to its own lattice, at 510 eV (570 for vdW-DF2). The free adsorbate is in a box, at Γ with 0.01 eV of smearing. The DFT code's cutoffs are the middle of a smooth edge, and its single points have its search for lower electronic states. The slab's runs have no spin.", "slab": "The slab was cut from the bulk crystal, with 7 atomic layers, and Ta outermost on both sides. The lowest 3 are held at the bulk's places. Its cell has 48 Ta, 48 N and 12 H, and one adsorbate on one side, which is 1.12 per nm².", "search": "The learned potential PET-MAD with D3 and another learned potential proposed poses from 208 starts and 48 further moves. DFT took a few steps in 10 trials, and went on to relax 3. The search was for the whole molecule, and didn't look for its reactions, whose products may lie much lower. Starts were put in contact, so a barrier may lie between the gas and a structure here.", "known_errors": "This sort of face wasn't checked against measurements. On others r²SCAN+rVV10 mostly bound small adsorbates too strongly, with mean errors of 23% for atoms, radicals and CO on bare metals, 31% for other molecules there and 41% on bare conducting compounds. Against the RPA on its own structures, on Cu, Ru, Mo and TiN, r²SCAN+rVV10 bound molecules more strongly by 0.42 eV on average (44%, in 38 cases), and atoms and radicals by 0.45 eV (12%, in 17). rev-vdW-DF2 did so by 21% and 13%. In 70 random cases, two searches that were at least as thorough as this one differed by over 0.05 eV in five (by up to 1.2 eV, or about 50%), and in a sixth only one of them found a minimum with the molecule whole. So a lower structure is missed in a few per cent or more. In 25 cases, 1.3 to 2 times the area moved the energy by 0.02 eV on average (1%), and 0.19 at most. On ten metallic faces two more held layers moved CO's and O's energies by 0.06 eV on average (2%), and by 0.13 at most.", "notes": ["θ-TaN has the structure of WC, and isn't the usual hexagonal phase, ε. Barrier films are mostly cubic or amorphous. The full, ordered layer is an idealised ending."], "adsorption_energy_eV": {"r²SCAN+rVV10": -0.22, "rev-vdW-DF2": -0.2, "vdW-DF2": -0.22}, "agreement": "The 3 functionals agree on the sign. They span 0.02 eV, or 9% of r²SCAN+rVV10's value.", "in_r²SCAN+rVV10": {"geometry": {"about": "A bond here is a distance within 0.4 Å of the sum of two covalent radii, or 0.3 Å with H.", "binding": "No atom of it is within bonding distance of the surface, and it has no ordinary hydrogen bond.", "pair_that_comes_nearest_to_a_bond_ang": {"adsorbate Si to surface H": 2.95}, "height_of_its_lowest_Si_over_the_outermost_N_ang": 3.41, "its_most_changed_bonds_free_and_adsorbed_ang": {"Si–H": [[1.481, 1.483], [1.481, 1.483], [1.481, 1.483], [1.481, 1.483]]}, "largest_move_in_the_slab_but_for_H_ang": {"N": 0.01}, "shortest_distance_to_its_periodic_images_ang": 8.14}, "parts_of_the_energy_eV": {"straining_the_slab": 0.0, "straining_the_adsorbate": 0.0, "joining_the_two_in_those_shapes": -0.22}, "rVV10's_term_within_the_whole_eV": -0.16, "bader_charges_e": {"net_on_the_adsorbate's_atoms": 0.0}, "dipole_of_the_free_adsorbate_debye": 0.0, "work_function_clean_and_covered_eV": [2.97, 3.01], "vibrations": {"about": "Harmonic and unscaled. The slab is fixed. Modes against the surface are rough, and those under 100 cm⁻¹ aren't listed.", "free_per_cm": [2243, 2243, 2242, 2233, 977, 977, 908, 907, 907], "adsorbed_per_cm": [2231, 2229, 2228, 2219, 970, 969, 900, 900, 897, 150, 150], "change_of_zero_point_energy_on_adsorption_eV": 0.03}, "structure": {"about": "In Å, from the slab's nearest atom, with z along the outward normal.", "cell_ang": [[10.15, 0.0, 0.0], [-5.075, 8.79, 0.0], [0.0, 0.0, 28.0]], "adsorbate": ["Si 0.86 -1.50 2.40", "H 1.55 -0.29 1.90", "H 1.56 -2.71 1.90", "H -0.54 -1.50 1.90", "H 0.86 -1.50 3.88"], "nearest_atoms_of_the_slab": ["H 0.00 0.00 0.00", "H 0.00 -2.99 0.00", "H 2.59 -1.50 0.00", "H -2.52 -1.50 0.00", "H 2.55 -4.43 0.00", "H 2.55 1.43 0.00", "N 0.01 -0.03 -1.01", "N 0.01 -2.97 -1.01", "N 2.56 -1.50 -1.01", "N -2.52 -1.50 -1.01", "N 2.55 1.43 -1.01", "N 2.55 -4.43 -1.01"]}}, "as_the_other_functionals_relaxed_it": {"rev-vdW-DF2": {"lattice_longer_by_percent": 0.3, "distance_from_its_Si_to_H_ang": 3.01}, "vdW-DF2": {"lattice_longer_by_percent": 2.7, "distance_from_its_Si_to_H_ang": 3.1}}, "orbital_levels_from_the_vacuum_eV": {"about": "An empty level within 1.2 eV of the vacuum is left out.", "r²SCAN+rVV10": {"free_adsorbate": {"highest_filled": -8.83}}}, "runs_below": "They are those on the slab with its adsorbate, and any that ran out of memory. The references' had like inputs, and are left out with their warnings. The first steps were stopped after six on purpose, which the DFT code can call a failure.", "run_times": ["relaxations with a learned potential, and not DFT (113 atoms): 16 s on one shared H100.", "search for poses with the learned potential PET-MAD-S 1.6.0 and D3 (113 atoms): 1,058 s on 16 vCPUs (AMD EPYC).", "r²SCAN+rVV10 first steps from several poses in the DFT code, 3 runs (113 atoms): 617 to 1,218 s each on 8 vCPUs (AMD EPYC).", "r²SCAN+rVV10 relaxation (113 atoms): 299 s on 8 vCPUs (AMD EPYC).", "r²SCAN+rVV10 forces at displaced structures, for vibrations, in the DFT code (113 atoms): 4,668 s on 8 vCPUs (AMD EPYC).", "run in the DFT code that needed more memory, 2 runs: 946 to 1,082 s each on 8 vCPUs (AMD EPYC).", "r²SCAN+rVV10 single point (113 atoms): 496 s on 16 vCPUs (AMD EPYC).", "r²SCAN+rVV10 single point (113 atoms): 781 s on 8 vCPUs (AMD EPYC).", "rev-vdW-DF2 relaxation (113 atoms): 191 s on 8 vCPUs (AMD EPYC).", "rev-vdW-DF2 single point (113 atoms): 316 s on 8 vCPUs (Intel Xeon).", "vdW-DF2 relaxation (113 atoms): 223 s on 8 vCPUs (AMD EPYC).", "vdW-DF2 single point (113 atoms): 243 s on 8 vCPUs (AMD EPYC)."]}